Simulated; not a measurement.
{"formula": "MoO3", "space_group": "Pc", "property": "electronic permittivity and Born charges", "method": {"name": "HSE06 perturbation theory, with the ions held, on the structure from r²SCAN+rVV10", "program": "dft", "known_error": "In our tests of HSE06 on 19 crystals without moments, the electronic permittivity was typically 2% from the measured one, and at worst 35% too low."}, "notes": ["The indices and the reflectance, at normal incidence, hold well below the gap and above the vibrations, and the polarisability is by Clausius and Mossotti's relation. A single permittivity is a mean over directions, and the single index and the reflectance follow from the mean electronic permittivity. The principal indices are listed lowest first, and the birefringence is their spread.", "Tensors have x along a and y in the plane of a and b, and a Born tensor is that of the atom at its site's listed position, with a row for each direction of the field. An element's sites are numbered in the structure's order.", "The structure's stability wasn't tested in HSE06.", "The remaining notes are on the crystal's structure and ground state.", "The gap in r²SCAN+rVV10 is typically 20 to 30% too narrow, by our tests."], "caution": "Some of these results are doubtful; see the notes after them.", "structure": {"cell": {"a": 8.181, "b": 4.887, "c": 5.328, "beta": 108.12}, "sites": [["Mo", "2a", 0, 0.2286, 0], ["Mo", "2a", 0.5009, 0.2693, 0.7111], ["O", "2a", 0.1972, 0.0832, 0.0931], ["O", "2a", 0.3978, 0.507, 0.939], ["O", "2a", 0.5168, 0.0232, 1.016], ["O", "2a", 0.7051, 0.3889, 0.8134], ["O", "2a", 0.8939, 0.0226, 0.1845], ["O", "2a", 1.023, 0.4658, 0.7001]], "relaxed_in": "r²SCAN+rVV10", "starting_structure": "a calculated one from the Materials Project"}, "values": {"electronic_permittivity": 5.04, "refractive_index": 2.24, "principal_refractive_indices": [1.904, 2.365, 2.429], "birefringence": 0.526, "reflectance_below_the_gap": 0.147, "electronic_polarisability_Å3_per_formula_unit": 6.93, "electronic_permittivity_tensor": [[3.79, 0, -0.55], [0, 5.9, 0], [-0.55, 0, 5.43]], "born_charges_e": [{"site": "Mo1", "mean": 7.04, "tensor": [[5.03, -0.68, -1.62], [2.03, 8.74, -0.03], [-1.29, 0.54, 7.35]]}, {"site": "Mo2", "mean": 7.12, "tensor": [[4.08, 0.24, -0.64], [-1.61, 9.04, -0.76], [-0.92, 0.64, 8.23]]}, {"site": "O1", "mean": -1.4, "tensor": [[-2.18, 0.91, -0.38], [0.76, -1.2, 0.26], [-0.22, 0.14, -0.82]]}, {"site": "O2", "mean": -2.7, "tensor": [[-1.11, 0.22, 0.32], [0.36, -3.46, -2.6], [0.59, -2.07, -3.52]]}, {"site": "O3", "mean": -3.05, "tensor": [[-0.94, -0.72, 0.82], [-0.8, -4.51, 2.72], [1.0, 2.79, -3.68]]}, {"site": "O4", "mean": -1.41, "tensor": [[-2.28, -0.23, -0.63], [-0.43, -0.88, -0.17], [-0.88, -0.21, -1.08]]}, {"site": "O5", "mean": -2.64, "tensor": [[-1.57, -1.0, 1.13], [-1.22, -3.2, 2.08], [0.88, 1.86, -3.14]]}, {"site": "O6", "mean": -2.97, "tensor": [[-1.03, -0.92, 1.01], [-0.89, -4.52, 2.63], [0.84, 2.48, -3.35]]}]}, "measured": ["Measured on MoO3 (Pnma): electronic permittivity 5.7.", "Measured on MoO3 (Pnma): refractive index 2.3."], "ground_state": {"method": "r²SCAN+rVV10", "program": "dft", "energy_above_hull_meV_per_atom": 81, "magnetic_order": "none"}, "notes_on_the_results": {"notes": ["Light that passes straight through the layers has indices of 2.365 and 2.429, which differ by 0.064.", "Where the gap without exact exchange is narrow or closed, as it is here, HSE06's electronic permittivity can be far off.", "The remaining notes are on the crystal's structure and ground state.", "In a separate calculation of its elastic constants at 0 K, a strain lowered the structure's energy, so it came out mechanically unstable. These values are for it undistorted.", "The crystal's relaxation moved far from the starting structure.", "Started from a learned potential's guess instead, DFT relaxes the crystal into another form, with space group Pc and 12.95 Å³ per atom, which is 64 meV per atom lower.", "The crystal lies 81 meV per atom above another structure of this formula, in space group P2_1/c.", "Another structure of this formula, a measured one (COD 9014987) in space group Pnma, lies 57 meV per atom below the crystal."]}, "run_times": {"this_property": ["HSE06 single point (16 atoms, 36 k-points): 26 s on 16 vCPUs (Intel Xeon).", "HSE06 DFPT permittivity and Born charges with their ground state (16 atoms, 36 k-points, further k-points of its own for the field's response): 3.9 min on 16 vCPUs (Intel Xeon).", "Together these used 69 vCPU-minutes."]}}